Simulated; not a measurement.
{"formula": "CsYNiCl6", "space_group": "P312", "property": "refractive index and optical absorption", "method": {"name": "r²SCAN+U+rVV10 by independent particles, moved to HSE06's gap, without excitons, local fields, phonons or spin–orbit coupling", "program": "dft", "known_error": "We have no test on magnets, and in our tests on 54 other crystals with direct gaps over 1.2 eV, it missed the refractive index measured below the gap by 3% on average."}, "notes": ["In a magnet one shift for all transitions is crude, and those within an ion's own shell, which colour many such crystals, are missing.", "The onsets share the error of HSE06's gap. In our tests on 44 magnetic insulators of 3d metals, HSE06 missed the measured gap, mostly an edge of absorption, by 0.7 eV on average, and was usually too wide.", "Coordinates of k are in the reciprocal axes of the conventional cell.", "The remaining notes are on the crystal's structure and ground state.", "In our tests on five chlorides and bromides, the gap in r²SCAN with a U was up to 1.5 eV too narrow.", "r²SCAN+U+rVV10 can choose the wrong magnetic order, or give one to a crystal that really has none."], "caution": "The crystal's structure or ground state is in some doubt; see the notes after the results.", "values": {"refractive_index_at_long_wavelengths": 1.66, "electronic_permittivity": 2.76, "refractive_index_at_589_nm": 1.69, "refractive_index_at_589_nm_by_polarisation": {"across c": 1.69, "along c": 1.68}, "birefringence_at_long_wavelengths": 0.012, "birefringence_at_589_nm": 0.014, "abbe_number": 39, "onset_of_direct_absorption_at_1_per_μm_eV": 4.99, "onset_above_band_gap_eV": 0.33, "onset_of_direct_absorption_at_10_per_μm_eV": 5.06, "direct_absorption_at_589_nm_per_μm": 0, "efficiency_of_an_ideal_solar_cell_0.5_μm_thick_by_direct_absorption_percent": 0.0}, "structure": {"cell": {"a": 6.542, "c": 7.764}, "sites": [["Cs", "1a", 0, 0, 0], ["Y", "1d", "1/3", "2/3", 0.5], ["Ni", "1f", "2/3", "1/3", 0.5], ["Cl", "6l", 0.3777, 0.0241, 0.3148]], "relaxed_in": "r²SCAN+U+rVV10 (U = 2.4 eV on Ni)", "starting_structure": "a calculated one from the Alexandria database"}, "ground_state": {"method": "r²SCAN+U+rVV10", "program": "dft", "energy_above_hull_meV_per_atom": 62, "magnetic_order": "ferromagnetic", "kind_of_order_is_decided_in_this_method": false}, "notes_on_the_results": {"notes": ["Every transition is moved up by 1.07 eV, which makes the least direct gap 4.99 eV, as in HSE06. The band gap in HSE06 is 4.66 eV, and without a phonon or the flip of a spin nothing is absorbed between the two.", "The transition across r²SCAN+U+rVV10's least direct gap, at a point near k = (0.33, 0.33, 0.08), is weak: its Kane energy 2|p|²/m is 0.05 eV, as a mean over polarisations (0.00 across c and 0.14 along c). The first transition at that point whose mean Kane energy is 1 eV or more lies 2.00 eV higher. But absorption is strong just above that gap, so the transition across the least direct gap doesn't describe the edge.", "Up to 12 eV, the mean ε₂, smoothed by 0.1 eV, has 5 peaks, of which the lowest in energy and the most prominent are 0.62 at 5.2 eV, 2.9 at 7.2 eV, 3.9 at 9.6 eV and 3.1 at 10.9 eV.", "The remaining notes are on the crystal's structure and ground state.", "The magnetic order is undecided, since the lowest states are too close to rank with confidence."]}, "run_times": {"this_property": ["HSE06 single point with band energies (9 atoms, 3×3×3 k-mesh, bands at 8 k-points, spin-polarised): 63 s on 16 vCPUs (Intel Xeon).", "r²SCAN+U+rVV10 single point with independent-particle optics (9 atoms, 150 k-points, 75-point k-mesh for the optics, 102 bands, k·p interpolation between the k-points, spin-polarised): 2.3 min on 4 vCPUs (Intel Xeon).", "r²SCAN+U+rVV10 single point with independent-particle optics (9 atoms, 150 k-points, 1 k-point for the optics, 35 empty bands, spin-polarised): 2.0 min on 4 vCPUs (Intel Xeon).", "Together these used 34 vCPU-minutes."]}}